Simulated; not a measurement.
{"formula": "NaPb2PuO6", "space_group": "R3", "property": "magnetic ground state among collinear orders", "method": {"name": "r²SCAN+U (U = 1 eV on Pu)", "program": "dft", "known_error": "Our tests don't give its error for the magnetic order of a compound of Np or Pu, and it can choose the wrong order, or give one to a crystal that really has none."}, "notes": ["The moments are spins alone, and a site's is that within a sphere whose radius is about 0.4 of its atom's shortest bond.", "A label such as O1 counts that element's sites, in the structure's order.", "The values with spin–orbit coupling rest on a further run, with no atom moved and the spins started along c. All the others leave it out. A small change in an actinide's spin doesn't show that the coupling matters little.", "The moments on plutonium are the spins alone, without the orbital moment, which opposes the spin and is usually as large or larger. The real moments on plutonium, and their order, may be quite different, or they may vanish.", "With spin–orbit coupling a gap in r²SCAN+U is usually too narrow, so it needn't be nearer the real one than the gap without."], "caution": "Some of these results are doubtful; see the notes after them.", "structure": {"cell": {"a": 6.014, "c": 14.577}, "sites": [["Na", "3a", 0, 0, 0], ["Pb", "3a", 0, 0, 0.227], ["Pb", "3a", 0, 0, 0.7364], ["Pu", "3a", 0, 0, 0.5093], ["O", "9b", 0.0528, 0.7668, 0.5933], ["O", "9b", 0.0918, 0.3528, 0.1032]], "relaxed_in": "r²SCAN+U (U = 1 eV on Pu)", "starting_structure": "a calculated one from the Alexandria database"}, "values": {"magnetic_order": "ferromagnetic", "kind_of_order_is_decided_in_this_method": false, "net_moment_μB_per_formula_unit": 1.0, "magnetisation_T": 0.077, "site_moments_μB": {"Pu": 1.27, "O1": -0.09, "O2": -0.08}, "with_spin_orbit": {"sizes_of_spin_moments_μB": {"Pu": 1.15}, "net_spin_moment_μB_per_formula_unit": 0.96}, "without_it_on_the_same_k_points": {"sizes_of_spin_moments_μB": {"Pu": 1.27}, "net_spin_moment_μB_per_formula_unit": 1.0}, "list_of_orders": [{"order": "parallel spins", "energy_meV_per_magnetic_atom": 0}, {"order": "spins opposed in 1/3 of the Pu–Pu pairs at 5.97 Å", "energy_meV_per_magnetic_atom": 0.2}, {"order": "spins opposed in all of the Pu–Pu pairs at 5.97 Å", "energy_meV_per_magnetic_atom": 0.2}, {"order": "spins opposed in 2/3 of the Pu–Pu pairs at 5.97 Å", "energy_meV_per_magnetic_atom": 0.2}]}, "ground_state": {"method": "r²SCAN+U", "program": "dft", "energy_above_hull_meV_per_atom": 138}, "notes_on_the_results": {"notes": ["By their coarse meshes of k-points, the list's energies can be several meV off.", "The lowest orders that were compared lie within 1 meV per magnetic atom of each other, so in this method the crystal would order only below about 10 K, if at all, unless other pairs of spins couple more strongly.", "The magnetic order is undecided, since the lowest states are too close to rank with confidence. One of them has opposed spins and no net moment, and the values are for another.", "This is the lowest state found from five collinear starts. The list's distances and energies, per Pu, are from rougher runs with fewer k-points, on the structure relaxed from parallel spins. With the full k-points, and relaxed only where that promised a gain, the best other state lies 0.2 meV per Pu higher. In the rougher runs, an opposed order at +0.2 meV per Pu has a gap in r²SCAN+U that is 0.06 eV wider than parallel spins'. The list leaves out the state without moments, which lies at +930.", "The electrons with a U may settle in several states, and this is the lowest that a search found in this cell."]}}